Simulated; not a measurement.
{"formula": "SrCa2Zn", "space_group": "P4mm", "property": "orbital make-up of the electronic states", "method": {"name": "r²SCAN, with Löwdin's projections of the states", "program": "our DFT code", "known_error": "In our tests on 61 crystals, our DFT code and VASP agreed within 0.05 eV on a centre and 1 point on a share nine times in ten, but another choice of orbitals often changes a share by 10 to 60% of itself, and typically moves a centre by 0.1 eV, or by 0.3 for an early metal's d and 0.7 for a metal's p."}, "notes": ["Our DFT code projects the states on free atoms' orbitals, made orthogonal by Löwdin's method, and our own script averages over energy, so counts and shares are approximate.", "A shell's centre is the mean energy of the middle 80% of its filled states, over all its element's atoms, and its marks are the means around their 10% and 90% points. Its count includes its share of the bonds, so a formally empty shell has one too.", "In our tests against measurement (in arXiv:1505.05245 and arXiv:2007.11150), r²SCAN put the d states of Zn and Cd 1.6 to 3.2 eV too high.", "Energies are from the Fermi level, and states are counted down to −17 eV. A shell may have gaps between its marks, so its centre is a mean and needn't be a level. Weight in a distant band can pull a mark far out, and the centre too.", "Densities of states are of both spins, and are converged to about 5%, except beside narrow peaks and in dips. Those at the Fermi level are averaged over about 0.1 eV, so beside a steep edge they take in its tail.", "The rest of the states lies in shells that aren't named, such as most elements' outer s, or in no orbital, as between the atoms. Most metals' empty p shells aren't projected on, so their neighbours' counts and shares take in part of that weight.", "The empty d shells of Sr and Ca are projected on for the shares, and not for the counts.", "The d shells of Sr and Ca are wide enough to take in part of the neighbours' states, so their weight at the Fermi level can be too high."], "structure": {"cell": {"a": 3.853, "c": 9.713}, "sites": [["Sr", "1a", 0, 0, 0], ["Ca", "1a", 0, 0, 0.3729], ["Ca", "1b", 0.5, 0.5, 0.6704], ["Zn", "1b", 0.5, 0.5, 0.2041]], "relaxed_in": "r²SCAN", "starting_structure": "a calculated one from the Alexandria database"}, "values": {"filled_shells": {"Zn 3d": {"electrons_per_atom": 10.0, "centre_eV": -7.11, "lower_mark_eV": -7.2, "upper_mark_eV": -7.1}}, "states_at_the_fermi_level_per_eV_per_atom": 0.93, "mean_states_per_eV_per_atom_in_ranges_from_the_fermi_level": {"−1.5 to 0 eV": 0.71, "−0.3 to 0 eV": 1.07, "0 to 0.3 eV": 0.82, "0 to 1.5 eV": 1.06}, "shares_at_the_fermi_level_percent": {"Ca 3d": 41, "Sr 4d": 27, "the rest": 32}, "states_at_the_fermi_level_per_eV_per_atom_of_its_element": {"Sr 4d": 0.99, "Ca 3d": 0.76, "Zn 3d": 0.006}}, "ground_state": {"method": "r²SCAN", "program": "our DFT code", "energy_above_hull_meV_per_atom": 31, "magnetic_order": "none"}, "notes_on_the_results": {"notes": ["Within 1.5 eV of the Fermi level the density of states, per eV and atom and averaged over about 0.1 eV, is highest (1.60) at +1.20 eV. Within 1.5 eV of the Fermi level it is lowest (0.36) at the lower end of that range."]}, "run_times": {"this_property": ["Our DFT code, r²SCAN single point with density of states, 2 runs (4 atoms, 324 k-points, 2,023-point k-mesh for the density of states): 37 to 39 s each on 4 vCPUs (AMD EPYC).", "Of these, the runs added for the analysis of the shells (methods run: r²SCAN) used 2.6 vCPU-minutes.", "Of these, the runs added for the analysis of the Fermi level (methods run: r²SCAN) used 2.5 vCPU-minutes.", "A calculation may also rest on runs that weren't added for it."]}}